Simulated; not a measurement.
{"material": "amorphous Hf₀.₈B₀.₂O₁.₉ on GaN", "family": "amorphous insulators on GaN and silicon carbide", "design": {"channel": "GaN", "host": "Hf", "guest": "B", "share": 0.2, "nitrogen": 0}, "what": "one periodic stack of amorphous Hf₀.₈B₀.₂O₁.₉ and GaN(0001), with two interfaces", "formula": "Ga120Hf32B8H18N120O85", "method": "Quenched from the melt with the learned potential PET-MAD, and partly relaxed in r²SCAN with the channel's inner planes held. The barriers use this stack's line-up, HSE06 edges for the channel, and dielectric-dependent PBE0 edges for the vibrating glass. The channel is two mirrored halves, whose backs are capped with hydrogen and face each other across a gap.", "check_against_measurements": {"summary": "Barriers for holes were compared with 18 photoemission values from three groups, mostly of simple oxides on GaN. A change of insulator within one group's values was 0.63 eV off, against 1.03 eV for predicting no change, but among the metal oxides alone it was hardly better than predicting no change. Barriers for electrons failed the same check (1.6 eV off, no better than no change), and oxynitrides, the interface's own dipole and the other properties are unchecked.", "properties": {"barrier for holes": {"bar": "missed, with an error in a change of 0.63 eV, where 0.5 was allowed and predicting no change gives 1.03", "least_change_taken_as_resolved": "0.65 eV"}}, "failed": {"barrier for electrons": "an error in a change of 1.63 eV, against a bar of 0.50 and 1.60 for predicting no change"}}, "known_limit": "Against 12 measured cases on GaN and SiC, ten of this method's conduction edges were within about 0.8 eV, as often high as low. MgO's was about 3 eV too low, and that of an oxide of Al and Ti 1.5 eV too high. So a change in the barrier for electrons between insulators was no better than predicting none.", "caveats": ["By our own rule, a cell is partly crystallised if its cations' strongest Bragg peak is over half a perfect crystal's. Glassy ones have 0.15 to 0.4 of it, and some lie between.", "The hybrid's gaps of these glasses can miss those of real films by about 2 eV either way. Silica's is 9.9 eV against a measured 8.9 (Afanas'ev and Stesmans, 2000), and MgO's barriers on GaN are 2.3 eV for holes and 0.1 for electrons, against a measured 1.2 and 2.8 (Supardan and colleagues, 2019)."], "against_photoemission": "This very pair wasn't compared. In the check's HfO₂ on GaN, the barrier for holes is 0.31 eV above the median of 2 series of measurements (whose values span 1.3 eV). This design may miss by another amount.", "quench_ps": 13.8, "partly_crystallised": false, "strongest_bragg_peak_of_the_cations": 0.175, "barriers_ev": {"electrons": 1.959, "holes": 1.207}, "r2scan_gap_at_one_k_point_ev": 2.43, "largest_force_left_ev_angstrom": 0.093, "structure_from_learned_potential": {"lattice_angstrom": [[9.567, 5.524, 0.0], [-9.567, 5.524, 0.0], [0.0, 0.0, 45.991]], "sites_fractional": [["Ga", 0.9973, 0.4971, 0.6086], ["Ga", 0.1683, 0.828, 0.6076], ["Ga", 0.0026, 0.9951, 0.6107], ["Ga", 0.1648, 0.3304, 0.6077], ["Ga", 0.3298, 0.6598, 0.607], ["Ga", 0.3378, 0.1638, 0.6111], ["Ga", 0.4985, 0.4981, 0.6095], ["Ga", 0.6717, 0.8324, 0.6103], ["Ga", 0.5016, 0.9985, 0.6083], ["Ga", 0.6698, 0.3337, 0.6126], ["Ga", 0.8283, 0.6608, 0.6106], ["Ga", 0.8391, 0.1602, 0.6148], ["N", 0.1636, 0.6613, 0.5941], ["N", 0.3343, 0.9969, 0.5951], ["N", 0.1698, 0.1635, 0.5968], ["N", 0.3314, 0.4951, 0.5948], ["N", 0.5015, 0.8295, 0.5965], ["N", 0.5035, 0.332, 0.597], ["N", 0.6665, 0.6654, 0.5954], ["N", 0.8383, 0.9993, 0.5966], ["N", 0.6734, 0.1665, 0.5986], ["N", 0.8307, 0.4969, 0.5961], ["N", 0.9984, 0.8272, 0.5969], ["N", 0.9947, 0.3276, 0.5962], ["Ga", 0.1658, 0.6658, 0.5525], ["Ga", 0.3336, 0.0002, 0.5531], ["Ga", 0.1674, 0.1658, 0.5539], ["Ga", 0.3334, 0.4991, 0.5528], ["Ga", 0.5009, 0.833, 0.5535], ["Ga", 0.501, 0.3331, 0.5542], ["Ga", 0.6669, 0.6668, 0.5535], ["Ga", 0.8342, 0.0008, 0.5542], ["Ga", 0.6693, 0.168, 0.5548], ["Ga", 0.8323, 0.4995, 0.5538], ["Ga", 0.999, 0.8323, 0.5539], ["Ga", 0.9981, 0.3317, 0.5538], ["N", 0.0, 0.5, 0.5397], ["N", 0.1667, 0.8333, 0.5397], ["N", 0.0, 0.0, 0.5397], ["N", 0.1667, 0.3333, 0.5397], ["N", 0.3333, 0.6667, 0.5397], ["N", 0.3333, 0.1667, 0.5397], ["N", 0.5, 0.5, 0.5397], ["N", 0.6667, 0.8333, 0.5397], ["N", 0.5, 0.0, 0.5397], ["N", 0.6667, 0.3333, 0.5397], ["N", 0.8333, 0.6667, 0.5397], ["N", 0.8333, 0.1667, 0.5397], ["Ga", 0.0, 0.5, 0.4971], ["Ga", 0.1667, 0.8333, 0.4971], ["Ga", 0.0, 0.0, 0.4971], ["Ga", 0.1667, 0.3333, 0.4971], ["Ga", 0.3333, 0.6667, 0.4971], ["Ga", 0.3333, 0.1667, 0.4971], ["Ga", 0.5, 0.5, 0.4971], ["Ga", 0.6667, 0.8333, 0.4971], ["Ga", 0.5, 0.0, 0.4971], ["Ga", 0.6667, 0.3333, 0.4971], ["Ga", 0.8333, 0.6667, 0.4971], ["Ga", 0.8333, 0.1667, 0.4971], ["N", 0.1667, 0.6667, 0.4832], ["N", 0.3333, 1.0, 0.4832], ["N", 0.1667, 0.1667, 0.4832], ["N", 0.3333, 0.5, 0.4832], ["N", 0.5, 0.8333, 0.4832], ["N", 0.5, 0.3333, 0.4832], ["N", 0.6667, 0.6667, 0.4832], ["N", 0.8333, 1.0, 0.4832], ["N", 0.6667, 0.1667, 0.4832], ["N", 0.8333, 0.5, 0.4832], ["N", 0.0, 0.8333, 0.4832], ["N", 1.0, 0.3333, 0.4832], ["Ga", 0.1667, 0.6667, 0.4407], ["Ga", 0.3333, 1.0, 0.4407], ["Ga", 0.1667, 0.1667, 0.4407], ["Ga", 0.3333, 0.5, 0.4407], ["Ga", 0.5, 0.8333, 0.4407], ["Ga", 0.5, 0.3333, 0.4407], ["Ga", 0.6667, 0.6667, 0.4407], ["Ga", 0.8333, 1.0, 0.4407], ["Ga", 0.6667, 0.1667, 0.4407], ["Ga", 0.8333, 0.5, 0.4407], ["Ga", 0.0, 0.8333, 0.4407], ["Ga", 1.0, 0.3333, 0.4407], ["N", 0.0, 0.5, 0.4267], ["N", 0.1667, 0.8333, 0.4267], ["N", 0.0, 0.0, 0.4267], ["N", 0.1667, 0.3333, 0.4267], ["N", 0.3333, 0.6667, 0.4267], ["N", 0.3333, 0.1667, 0.4267], ["N", 0.5, 0.5, 0.4267], ["N", 0.6667, 0.8333, 0.4267], ["N", 0.5, 0.0, 0.4267], ["N", 0.6667, 0.3333, 0.4267], ["N", 0.8333, 0.6667, 0.4267], ["N", 0.8333, 0.1667, 0.4267], ["Ga", 0.0, 0.5, 0.3842], ["Ga", 0.1667, 0.8333, 0.3842], ["Ga", 0.0, 0.0, 0.3842], ["Ga", 0.1667, 0.3333, 0.3842], ["Ga", 0.3333, 0.6667, 0.3842], ["Ga", 0.3333, 0.1667, 0.3842], ["Ga", 0.5, 0.5, 0.3842], ["Ga", 0.6667, 0.8333, 0.3842], ["Ga", 0.5, 0.0, 0.3842], ["Ga", 0.6667, 0.3333, 0.3842], ["Ga", 0.8333, 0.6667, 0.3842], ["Ga", 0.8333, 0.1667, 0.3842], ["N", 0.1667, 0.6667, 0.3703], ["N", 0.3333, 1.0, 0.3703], ["N", 0.1667, 0.1667, 0.3703], ["N", 0.3333, 0.5, 0.3703], ["N", 0.5, 0.8333, 0.3703], ["N", 0.5, 0.3333, 0.3703], ["N", 0.6667, 0.6667, 0.3703], ["N", 0.8333, 1.0, 0.3703], ["N", 0.6667, 0.1667, 0.3703], ["N", 0.8333, 0.5, 0.3703], ["N", 0.0, 0.8333, 0.3703], ["N", 1.0, 0.3333, 0.3703], ["H", 0.3333, 1.0, 0.3481], ["H", 0.1667, 0.1667, 0.3481], ["H", 0.3333, 0.5, 0.3481], ["H", 0.5, 0.8333, 0.3481], ["H", 0.6667, 0.6667, 0.3481], ["H", 0.6667, 0.1667, 0.3481], ["H", 0.8333, 0.5, 0.3481], ["H", 0.0, 0.8333, 0.3481], ["H", 1.0, 0.3333, 0.3481], ["Ga", 0.0011, 0.4964, 0.9983], ["Ga", 0.1638, 0.8334, 0.0004], ["Ga", 0.0024, 0.0035, 0.0006], ["Ga", 0.1687, 0.3365, 0.0], ["Ga", 0.339, 0.6724, 0.9999], ["Ga", 0.3345, 0.1695, 0.9993], ["Ga", 0.5036, 0.5066, 0.0011], ["Ga", 0.672, 0.8375, 0.0005], ["Ga", 0.4961, 0.0062, 0.0023], ["Ga", 0.6677, 0.3359, 0.9998], ["Ga", 0.8293, 0.667, 0.0002], ["Ga", 0.8252, 0.1608, 0.001], ["N", 0.1665, 0.6636, 0.0122], ["N", 0.3286, 0.0008, 0.0153], ["N", 0.1698, 0.1723, 0.0138], ["N", 0.3348, 0.5035, 0.0137], ["N", 0.5028, 0.8389, 0.0139], ["N", 0.5023, 0.3381, 0.0133], ["N", 0.6663, 0.6711, 0.0153], ["N", 0.8348, 0.0021, 0.0151], ["N", 0.6645, 0.1695, 0.0151], ["N", 0.8385, 0.5022, 0.013], ["N", 0.9965, 0.8328, 0.0138], ["N", 0.9977, 0.3299, 0.0129], ["Ga", 0.1665, 0.666, 0.0558], ["Ga", 0.3325, 0.0003, 0.0569], ["Ga", 0.1674, 0.1675, 0.0562], ["Ga", 0.3338, 0.5005, 0.0564], ["Ga", 0.5008, 0.834, 0.0564], ["Ga", 0.5003, 0.3335, 0.0561], ["Ga", 0.6669, 0.6676, 0.057], ["Ga", 0.8335, 0.0001, 0.0569], ["Ga", 0.6665, 0.1672, 0.057], ["Ga", 0.8344, 0.5003, 0.0559], ["Ga", 0.9993, 0.8332, 0.0562], ["Ga", 0.9997, 0.3329, 0.056], ["N", 0.0, 0.5, 0.0704], ["N", 0.1667, 0.8333, 0.0704], ["N", 0.0, 0.0, 0.0704], ["N", 0.1667, 0.3333, 0.0704], ["N", 0.3333, 0.6667, 0.0704], ["N", 0.3333, 0.1667, 0.0704], ["N", 0.5, 0.5, 0.0704], ["N", 0.6667, 0.8333, 0.0704], ["N", 0.5, 0.0, 0.0704], ["N", 0.6667, 0.3333, 0.0704], ["N", 0.8333, 0.6667, 0.0704], ["N", 0.8333, 0.1667, 0.0704], ["Ga", 0.0, 0.5, 0.1129], ["Ga", 0.1667, 0.8333, 0.1129], ["Ga", 0.0, 0.0, 0.1129], ["Ga", 0.1667, 0.3333, 0.1129], ["Ga", 0.3333, 0.6667, 0.1129], ["Ga", 0.3333, 0.1667, 0.1129], ["Ga", 0.5, 0.5, 0.1129], ["Ga", 0.6667, 0.8333, 0.1129], ["Ga", 0.5, 0.0, 0.1129], ["Ga", 0.6667, 0.3333, 0.1129], ["Ga", 0.8333, 0.6667, 0.1129], ["Ga", 0.8333, 0.1667, 0.1129], ["N", 0.1667, 0.6667, 0.1269], ["N", 0.3333, 1.0, 0.1269], ["N", 0.1667, 0.1667, 0.1269], ["N", 0.3333, 0.5, 0.1269], ["N", 0.5, 0.8333, 0.1269], ["N", 0.5, 0.3333, 0.1269], ["N", 0.6667, 0.6667, 0.1269], ["N", 0.8333, 1.0, 0.1269], ["N", 0.6667, 0.1667, 0.1269], ["N", 0.8333, 0.5, 0.1269], ["N", 0.0, 0.8333, 0.1269], ["N", 1.0, 0.3333, 0.1269], ["Ga", 0.1667, 0.6667, 0.1694], ["Ga", 0.3333, 1.0, 0.1694], ["Ga", 0.1667, 0.1667, 0.1694], ["Ga", 0.3333, 0.5, 0.1694], ["Ga", 0.5, 0.8333, 0.1694], ["Ga", 0.5, 0.3333, 0.1694], ["Ga", 0.6667, 0.6667, 0.1694], ["Ga", 0.8333, 1.0, 0.1694], ["Ga", 0.6667, 0.1667, 0.1694], ["Ga", 0.8333, 0.5, 0.1694], ["Ga", 0.0, 0.8333, 0.1694], ["Ga", 1.0, 0.3333, 0.1694], ["N", 0.0, 0.5, 0.1833], ["N", 0.1667, 0.8333, 0.1833], ["N", 0.0, 0.0, 0.1833], ["N", 0.1667, 0.3333, 0.1833], ["N", 0.3333, 0.6667, 0.1833], ["N", 0.3333, 0.1667, 0.1833], ["N", 0.5, 0.5, 0.1833], ["N", 0.6667, 0.8333, 0.1833], ["N", 0.5, 0.0, 0.1833], ["N", 0.6667, 0.3333, 0.1833], ["N", 0.8333, 0.6667, 0.1833], ["N", 0.8333, 0.1667, 0.1833], ["Ga", 0.0, 0.5, 0.2259], ["Ga", 0.1667, 0.8333, 0.2259], ["Ga", 0.0, 0.0, 0.2259], ["Ga", 0.1667, 0.3333, 0.2259], ["Ga", 0.3333, 0.6667, 0.2259], ["Ga", 0.3333, 0.1667, 0.2259], ["Ga", 0.5, 0.5, 0.2259], ["Ga", 0.6667, 0.8333, 0.2259], ["Ga", 0.5, 0.0, 0.2259], ["Ga", 0.6667, 0.3333, 0.2259], ["Ga", 0.8333, 0.6667, 0.2259], ["Ga", 0.8333, 0.1667, 0.2259], ["N", 0.1667, 0.6667, 0.2398], ["N", 0.3333, 1.0, 0.2398], ["N", 0.1667, 0.1667, 0.2398], ["N", 0.3333, 0.5, 0.2398], ["N", 0.5, 0.8333, 0.2398], ["N", 0.5, 0.3333, 0.2398], ["N", 0.6667, 0.6667, 0.2398], ["N", 0.8333, 1.0, 0.2398], ["N", 0.6667, 0.1667, 0.2398], ["N", 0.8333, 0.5, 0.2398], ["N", 0.0, 0.8333, 0.2398], ["N", 1.0, 0.3333, 0.2398], ["H", 0.3333, 1.0, 0.262], ["H", 0.1667, 0.1667, 0.262], ["H", 0.3333, 0.5, 0.262], ["H", 0.5, 0.8333, 0.262], ["H", 0.6667, 0.6667, 0.262], ["H", 0.6667, 0.1667, 0.262], ["H", 0.8333, 0.5, 0.262], ["H", 0.0, 0.8333, 0.262], ["H", 1.0, 0.3333, 0.262], ["O", 0.553, 0.3532, 0.8833], ["O", 0.9875, 0.4973, 0.6489], ["O", 0.9153, 0.0948, 0.7085], ["O", 0.6518, 0.5135, 0.9211], ["O", 0.974, 0.726, 0.6978], ["Hf", 0.016, 0.9291, 0.8805], ["O", 0.6266, 0.932, 0.8523], ["O", 0.1696, 0.0025, 0.9079], ["O", 0.114, 0.638, 0.7539], ["Hf", 0.9603, 0.1347, 0.7552], ["Hf", 0.8703, 0.0263, 0.9337], ["Hf", 0.7263, 0.9706, 0.6867], ["O", 0.3317, 0.7842, 0.8631], ["O", 0.152, 0.3207, 0.8474], ["Hf", 0.2822, 0.4184, 0.7387], ["O", 0.6804, 0.9844, 0.911], ["Hf", 0.5067, 0.9192, 0.8199], ["B", 0.4222, 0.6656, 0.6998], ["Hf", 0.1956, 0.1877, 0.8212], ["O", 0.3054, 0.9434, 0.696], ["O", 0.1619, 0.4669, 0.9132], ["Hf", 0.5297, 0.884, 0.9413], ["O", 0.9978, 0.4456, 0.9555], ["O", 0.8416, 0.3307, 0.8919], ["O", 0.5157, 0.7794, 0.6832], ["O", 0.6186, 0.0798, 0.699], ["O", 0.4202, 0.3536, 0.7516], ["Hf", 0.6259, 0.7961, 0.7646], ["O", 0.4544, 0.7281, 0.9018], ["Hf", 0.945, 0.4398, 0.7445], ["O", 0.2918, 0.6537, 0.7019], ["O", 0.6437, 0.4127, 0.802], ["O", 0.2693, 0.1187, 0.7866], ["O", 0.5019, 0.7238, 0.8045], ["O", 0.9061, 0.3938, 0.7897], ["Hf", 0.8489, 0.5093, 0.6805], ["O", 0.3022, 0.8306, 0.8067], ["O", 0.6759, 0.6473, 0.7537], ["O", 0.2732, 0.5109, 0.8051], ["O", 0.4183, 0.4386, 0.9062], ["O", 0.7002, 0.5517, 0.7028], ["O", 0.8593, 0.1264, 0.6553], ["Hf", 0.8115, 0.3024, 0.937], ["O", 0.1609, 0.2017, 0.7452], ["Hf", 0.1465, 0.4914, 0.6728], ["B", 0.0847, 0.3903, 0.9406], ["Hf", 0.6085, 0.078, 0.7442], ["O", 0.2897, 0.6482, 0.6466], ["O", 0.187, 0.8239, 0.648], ["O", 0.4539, 0.5686, 0.708], ["O", 0.6846, 0.8642, 0.9603], ["O", 0.8254, 0.8525, 0.8516], ["Hf", 0.5996, 0.4436, 0.8448], ["O", 0.4677, 0.2317, 0.7116], ["O", 0.0369, 0.7474, 0.8024], ["O", 0.7839, 0.8243, 0.7021], ["Hf", 0.1171, 0.9047, 0.6789], ["Hf", 0.2869, 0.9915, 0.9379], ["O", 0.5162, 0.1026, 0.8225], ["O", 0.034, 0.7647, 0.8691], ["O", 0.7773, 0.4154, 0.8476], ["O", 0.9079, 0.2945, 0.8473], ["Hf", 0.1859, 0.8203, 0.7697], ["O", 0.1303, 0.0301, 0.8453], ["O", 0.6812, 0.3348, 0.6548], ["O", 0.832, 0.8569, 0.908], ["Hf", 0.1522, 0.7499, 0.8399], ["Hf", 0.632, 0.4319, 0.7401], ["B", 0.7497, 0.7161, 0.8455], ["Hf", 0.0661, 0.3871, 0.8104], ["O", 0.9837, 0.2554, 0.9285], ["O", 0.1705, 0.089, 0.6984], ["O", 0.6894, 0.3345, 0.9604], ["O", 0.5208, 0.5351, 0.9599], ["O", 0.138, 0.3313, 0.6475], ["O", 0.3818, 0.0016, 0.7548], ["O", 0.0313, 0.1879, 0.7986], ["Hf", 0.8686, 0.5414, 0.8046], ["O", 0.7985, 0.6321, 0.6506], ["O", 0.6164, 0.9732, 0.7825], ["O", 0.3816, 0.6934, 0.9592], ["O", 0.0553, 0.5525, 0.8312], ["O", 0.7664, 0.3817, 0.7165], ["O", 0.5023, 0.9932, 0.6491], ["Hf", 0.2862, 0.1171, 0.737], ["O", 0.7752, 0.6316, 0.9624], ["O", 0.6052, 0.25, 0.7607], ["O", 0.7824, 0.1368, 0.9608], ["O", 0.036, 0.9986, 0.6511], ["B", 0.5375, 0.4305, 0.9041], ["O", 0.8438, 0.5589, 0.7588], ["Hf", 0.5171, 0.1713, 0.6754], ["O", 0.0912, 0.9025, 0.744], ["B", 0.8331, 0.3471, 0.8617], ["O", 0.6177, 0.8992, 0.7309], ["O", 0.8222, 0.2006, 0.7485], ["O", 0.6226, 0.637, 0.8611], ["B", 0.6534, 0.5628, 0.9485], ["O", 0.3657, 0.1527, 0.6498], ["O", 0.9732, 0.1008, 0.8892], ["Hf", 0.0593, 0.1675, 0.6769], ["Hf", 0.4784, 0.2122, 0.7956], ["O", 0.8471, 0.9175, 0.7602], ["O", 0.0944, 0.3818, 0.7579], ["O", 0.9956, 0.026, 0.962], ["Hf", 0.3569, 0.8295, 0.6708], ["O", 0.1757, 0.3584, 0.7001], ["O", 0.4092, 0.3077, 0.8277], ["O", 0.7756, 0.6382, 0.8272], ["O", 0.1924, 0.3945, 0.9596], ["B", 0.3861, 0.612, 0.7915], ["Hf", 0.6707, 0.8364, 0.8816], ["Hf", 0.6434, 0.6537, 0.6731], ["O", 0.1619, 0.8363, 0.9612], ["B", 0.3793, 0.7999, 0.8905], ["O", 0.4763, 0.0044, 0.9617], ["Hf", 0.0293, 0.2935, 0.8818], ["Hf", 0.3549, 0.5345, 0.9319], ["O", 0.3764, 0.8862, 0.9113], ["Hf", 0.8694, 0.7656, 0.7338], ["O", 0.3349, 0.1585, 0.9603], ["O", 0.7084, 0.8408, 0.6497], ["O", 0.0096, 0.4869, 0.7017], ["O", 0.4949, 0.5218, 0.6483], ["O", 0.4034, 0.612, 0.7616]]}, "structure_after_r2scan": {"lattice_angstrom": [[9.567, 5.524, 0.0], [-9.567, 5.524, 0.0], [0.0, 0.0, 45.991]], "sites_fractional": [["Ga", 0.9979, 0.498, 0.6086], ["Ga", 0.1693, 0.8292, 0.608], ["Ga", 0.0033, 0.9964, 0.6108], ["Ga", 0.1656, 0.3319, 0.6078], ["Ga", 0.331, 0.6618, 0.6073], ["Ga", 0.3388, 0.165, 0.6109], ["Ga", 0.4993, 0.4993, 0.6097], ["Ga", 0.6728, 0.8338, 0.6101], ["Ga", 0.5024, 0.9994, 0.6085], ["Ga", 0.6705, 0.335, 0.6124], ["Ga", 0.829, 0.662, 0.6105], ["Ga", 0.8396, 0.1613, 0.6145], ["N", 0.1647, 0.6627, 0.5943], ["N", 0.3351, 0.9976, 0.5952], ["N", 0.1706, 0.165, 0.5968], ["N", 0.3323, 0.4969, 0.5949], ["N", 0.5024, 0.8309, 0.5965], ["N", 0.5043, 0.3334, 0.5969], ["N", 0.6673, 0.6664, 0.5954], ["N", 0.8395, 0.0006, 0.5964], ["N", 0.6736, 0.1675, 0.5985], ["N", 0.8315, 0.498, 0.596], ["N", 0.9998, 0.8287, 0.597], ["N", 0.9955, 0.3288, 0.5961], ["Ga", 0.1659, 0.666, 0.5527], ["Ga", 0.3337, 0.0002, 0.5532], ["Ga", 0.1675, 0.1661, 0.554], ["Ga", 0.3335, 0.4994, 0.553], ["Ga", 0.5009, 0.8332, 0.5536], ["Ga", 0.5011, 0.3335, 0.5543], ["Ga", 0.6669, 0.6669, 0.5536], ["Ga", 0.8345, 0.001, 0.5541], ["Ga", 0.6692, 0.1681, 0.5548], ["Ga", 0.8324, 0.4996, 0.5538], ["Ga", 0.9992, 0.8325, 0.554], ["Ga", 0.9982, 0.3319, 0.5538], ["N", 0.0, 0.5, 0.5397], ["N", 0.1667, 0.8333, 0.5397], ["N", 0.0, 0.0, 0.5397], ["N", 0.1667, 0.3333, 0.5397], ["N", 0.3333, 0.6667, 0.5397], ["N", 0.3333, 0.1667, 0.5397], ["N", 0.5, 0.5, 0.5397], ["N", 0.6667, 0.8333, 0.5397], ["N", 0.5, 0.0, 0.5397], ["N", 0.6667, 0.3333, 0.5397], ["N", 0.8333, 0.6667, 0.5397], ["N", 0.8333, 0.1667, 0.5397], ["Ga", 0.0, 0.5, 0.4971], ["Ga", 0.1667, 0.8333, 0.4971], ["Ga", 0.0, 0.0, 0.4971], ["Ga", 0.1667, 0.3333, 0.4971], ["Ga", 0.3333, 0.6667, 0.4971], ["Ga", 0.3333, 0.1667, 0.4971], ["Ga", 0.5, 0.5, 0.4971], ["Ga", 0.6667, 0.8333, 0.4971], ["Ga", 0.5, 0.0, 0.4971], ["Ga", 0.6667, 0.3333, 0.4971], ["Ga", 0.8333, 0.6667, 0.4971], ["Ga", 0.8333, 0.1667, 0.4971], ["N", 0.1667, 0.6667, 0.4832], ["N", 0.3333, 1.0, 0.4832], ["N", 0.1667, 0.1667, 0.4832], ["N", 0.3333, 0.5, 0.4832], ["N", 0.5, 0.8333, 0.4832], ["N", 0.5, 0.3333, 0.4832], ["N", 0.6667, 0.6667, 0.4832], ["N", 0.8333, 1.0, 0.4832], ["N", 0.6667, 0.1667, 0.4832], ["N", 0.8333, 0.5, 0.4832], ["N", 0.0, 0.8333, 0.4832], ["N", 1.0, 0.3333, 0.4832], ["Ga", 0.1667, 0.6667, 0.4407], ["Ga", 0.3333, 1.0, 0.4407], ["Ga", 0.1667, 0.1667, 0.4407], ["Ga", 0.3333, 0.5, 0.4407], ["Ga", 0.5, 0.8333, 0.4407], ["Ga", 0.5, 0.3333, 0.4407], ["Ga", 0.6667, 0.6667, 0.4407], ["Ga", 0.8333, 1.0, 0.4407], ["Ga", 0.6667, 0.1667, 0.4407], ["Ga", 0.8333, 0.5, 0.4407], ["Ga", 0.0, 0.8333, 0.4407], ["Ga", 1.0, 0.3333, 0.4407], ["N", 0.0, 0.5, 0.4267], ["N", 0.1667, 0.8333, 0.4267], ["N", 0.0, 0.0, 0.4267], ["N", 0.1667, 0.3333, 0.4267], ["N", 0.3333, 0.6667, 0.4267], ["N", 0.3333, 0.1667, 0.4267], ["N", 0.5, 0.5, 0.4267], ["N", 0.6667, 0.8333, 0.4267], ["N", 0.5, 0.0, 0.4267], ["N", 0.6667, 0.3333, 0.4267], ["N", 0.8333, 0.6667, 0.4267], ["N", 0.8333, 0.1667, 0.4267], ["Ga", 0.0, 0.5, 0.3842], ["Ga", 0.1667, 0.8333, 0.3842], ["Ga", 0.0, 0.0, 0.3842], ["Ga", 0.1667, 0.3333, 0.3842], ["Ga", 0.3333, 0.6667, 0.3842], ["Ga", 0.3333, 0.1667, 0.3842], ["Ga", 0.5, 0.5, 0.3842], ["Ga", 0.6667, 0.8333, 0.3842], ["Ga", 0.5, 0.0, 0.3842], ["Ga", 0.6667, 0.3333, 0.3842], ["Ga", 0.8333, 0.6667, 0.3842], ["Ga", 0.8333, 0.1667, 0.3842], ["N", 0.1667, 0.6667, 0.3703], ["N", 0.3333, 1.0, 0.3703], ["N", 0.1667, 0.1667, 0.3703], ["N", 0.3333, 0.5, 0.3703], ["N", 0.5, 0.8333, 0.3703], ["N", 0.5, 0.3333, 0.3703], ["N", 0.6667, 0.6667, 0.3703], ["N", 0.8333, 1.0, 0.3703], ["N", 0.6667, 0.1667, 0.3703], ["N", 0.8333, 0.5, 0.3703], ["N", 0.0, 0.8333, 0.3703], ["N", 1.0, 0.3333, 0.3703], ["H", 0.3333, 1.0, 0.3481], ["H", 0.1667, 0.1667, 0.3481], ["H", 0.3333, 0.5, 0.3481], ["H", 0.5, 0.8333, 0.3481], ["H", 0.6667, 0.6667, 0.3481], ["H", 0.6667, 0.1667, 0.3481], ["H", 0.8333, 0.5, 0.3481], ["H", 0.0, 0.8333, 0.3481], ["H", 1.0, 0.3333, 0.3481], ["Ga", 0.9999, 0.4966, 0.9981], ["Ga", 0.1624, 0.8334, 0.0003], ["Ga", 0.0007, 0.0036, 0.0002], ["Ga", 0.1672, 0.3366, 1.0], ["Ga", 0.3383, 0.6726, 0.0001], ["Ga", 0.3331, 0.1689, 0.9991], ["Ga", 0.5028, 0.5063, 0.0009], ["Ga", 0.6708, 0.8381, 0.0004], ["Ga", 0.4949, 0.0065, 0.0024], ["Ga", 0.6669, 0.3359, 0.9997], ["Ga", 0.8275, 0.6664, 0.9997], ["Ga", 0.8243, 0.1613, 0.0008], ["N", 0.1657, 0.6639, 0.0123], ["N", 0.3272, 0.0008, 0.0153], ["N", 0.1685, 0.1722, 0.0136], ["N", 0.3342, 0.5034, 0.0137], ["N", 0.5021, 0.8395, 0.0141], ["N", 0.5013, 0.3378, 0.0132], ["N", 0.6653, 0.6713, 0.0152], ["N", 0.8338, 0.0026, 0.0151], ["N", 0.6637, 0.1698, 0.0151], ["N", 0.8377, 0.5027, 0.0129], ["N", 0.9947, 0.8326, 0.0135], ["N", 0.9967, 0.3304, 0.0129], ["Ga", 0.1662, 0.666, 0.0557], ["Ga", 0.3323, 0.0003, 0.0569], ["Ga", 0.1672, 0.1675, 0.0561], ["Ga", 0.3337, 0.5004, 0.0563], ["Ga", 0.5008, 0.8343, 0.0564], ["Ga", 0.5001, 0.3335, 0.056], ["Ga", 0.6667, 0.6676, 0.0569], ["Ga", 0.8334, 0.0002, 0.0568], ["Ga", 0.6664, 0.1672, 0.0569], ["Ga", 0.8344, 0.5005, 0.0558], ["Ga", 0.9989, 0.8332, 0.056], ["Ga", 0.9995, 0.3329, 0.056], ["N", 0.0, 0.5, 0.0704], ["N", 0.1667, 0.8333, 0.0704], ["N", 0.0, 0.0, 0.0704], ["N", 0.1667, 0.3333, 0.0704], ["N", 0.3333, 0.6667, 0.0704], ["N", 0.3333, 0.1667, 0.0704], ["N", 0.5, 0.5, 0.0704], ["N", 0.6667, 0.8333, 0.0704], ["N", 0.5, 0.0, 0.0704], ["N", 0.6667, 0.3333, 0.0704], ["N", 0.8333, 0.6667, 0.0704], ["N", 0.8333, 0.1667, 0.0704], ["Ga", 0.0, 0.5, 0.1129], ["Ga", 0.1667, 0.8333, 0.1129], ["Ga", 0.0, 0.0, 0.1129], ["Ga", 0.1667, 0.3333, 0.1129], ["Ga", 0.3333, 0.6667, 0.1129], ["Ga", 0.3333, 0.1667, 0.1129], ["Ga", 0.5, 0.5, 0.1129], ["Ga", 0.6667, 0.8333, 0.1129], ["Ga", 0.5, 0.0, 0.1129], ["Ga", 0.6667, 0.3333, 0.1129], ["Ga", 0.8333, 0.6667, 0.1129], ["Ga", 0.8333, 0.1667, 0.1129], ["N", 0.1667, 0.6667, 0.1269], ["N", 0.3333, 1.0, 0.1269], ["N", 0.1667, 0.1667, 0.1269], ["N", 0.3333, 0.5, 0.1269], ["N", 0.5, 0.8333, 0.1269], ["N", 0.5, 0.3333, 0.1269], ["N", 0.6667, 0.6667, 0.1269], ["N", 0.8333, 1.0, 0.1269], ["N", 0.6667, 0.1667, 0.1269], ["N", 0.8333, 0.5, 0.1269], ["N", 0.0, 0.8333, 0.1269], ["N", 1.0, 0.3333, 0.1269], ["Ga", 0.1667, 0.6667, 0.1694], ["Ga", 0.3333, 1.0, 0.1694], ["Ga", 0.1667, 0.1667, 0.1694], ["Ga", 0.3333, 0.5, 0.1694], ["Ga", 0.5, 0.8333, 0.1694], ["Ga", 0.5, 0.3333, 0.1694], ["Ga", 0.6667, 0.6667, 0.1694], ["Ga", 0.8333, 1.0, 0.1694], ["Ga", 0.6667, 0.1667, 0.1694], ["Ga", 0.8333, 0.5, 0.1694], ["Ga", 0.0, 0.8333, 0.1694], ["Ga", 1.0, 0.3333, 0.1694], ["N", 0.0, 0.5, 0.1833], ["N", 0.1667, 0.8333, 0.1833], ["N", 0.0, 0.0, 0.1833], ["N", 0.1667, 0.3333, 0.1833], ["N", 0.3333, 0.6667, 0.1833], ["N", 0.3333, 0.1667, 0.1833], ["N", 0.5, 0.5, 0.1833], ["N", 0.6667, 0.8333, 0.1833], ["N", 0.5, 0.0, 0.1833], ["N", 0.6667, 0.3333, 0.1833], ["N", 0.8333, 0.6667, 0.1833], ["N", 0.8333, 0.1667, 0.1833], ["Ga", 0.0, 0.5, 0.2259], ["Ga", 0.1667, 0.8333, 0.2259], ["Ga", 0.0, 0.0, 0.2259], ["Ga", 0.1667, 0.3333, 0.2259], ["Ga", 0.3333, 0.6667, 0.2259], ["Ga", 0.3333, 0.1667, 0.2259], ["Ga", 0.5, 0.5, 0.2259], ["Ga", 0.6667, 0.8333, 0.2259], ["Ga", 0.5, 0.0, 0.2259], ["Ga", 0.6667, 0.3333, 0.2259], ["Ga", 0.8333, 0.6667, 0.2259], ["Ga", 0.8333, 0.1667, 0.2259], ["N", 0.1667, 0.6667, 0.2398], ["N", 0.3333, 1.0, 0.2398], ["N", 0.1667, 0.1667, 0.2398], ["N", 0.3333, 0.5, 0.2398], ["N", 0.5, 0.8333, 0.2398], ["N", 0.5, 0.3333, 0.2398], ["N", 0.6667, 0.6667, 0.2398], ["N", 0.8333, 1.0, 0.2398], ["N", 0.6667, 0.1667, 0.2398], ["N", 0.8333, 0.5, 0.2398], ["N", 0.0, 0.8333, 0.2398], ["N", 1.0, 0.3333, 0.2398], ["H", 0.3333, 1.0, 0.262], ["H", 0.1667, 0.1667, 0.262], ["H", 0.3333, 0.5, 0.262], ["H", 0.5, 0.8333, 0.262], ["H", 0.6667, 0.6667, 0.262], ["H", 0.6667, 0.1667, 0.262], ["H", 0.8333, 0.5, 0.262], ["H", 0.0, 0.8333, 0.262], ["H", 1.0, 0.3333, 0.262], ["O", 0.5435, 0.3526, 0.8822], ["O", 0.9899, 0.5006, 0.6487], ["O", 0.9171, 0.098, 0.7081], ["O", 0.6468, 0.5115, 0.9205], ["O", 0.9756, 0.731, 0.6974], ["Hf", 0.0087, 0.9294, 0.8799], ["O", 0.6067, 0.9324, 0.853], ["O", 0.159, 0.9977, 0.908], ["O", 0.1183, 0.6483, 0.755], ["Hf", 0.9624, 0.1397, 0.7548], ["Hf", 0.8666, 0.0272, 0.9333], ["Hf", 0.7279, 0.9744, 0.6864], ["O", 0.3034, 0.764, 0.8665], ["O", 0.15, 0.324, 0.8473], ["Hf", 0.2834, 0.4215, 0.7387], ["O", 0.6763, 0.9874, 0.9111], ["Hf", 0.5103, 0.935, 0.8179], ["B", 0.4256, 0.6687, 0.7], ["Hf", 0.1932, 0.1894, 0.8212], ["O", 0.3096, 0.9514, 0.6962], ["O", 0.1586, 0.4684, 0.9137], ["Hf", 0.5263, 0.885, 0.9415], ["O", 0.9937, 0.445, 0.9557], ["O", 0.8399, 0.3333, 0.8915], ["O", 0.5195, 0.782, 0.6834], ["O", 0.621, 0.0843, 0.6989], ["O", 0.4217, 0.3524, 0.7526], ["Hf", 0.6283, 0.8019, 0.7643], ["O", 0.4484, 0.7282, 0.9027], ["Hf", 0.9489, 0.4478, 0.7442], ["O", 0.2957, 0.6577, 0.7022], ["O", 0.6432, 0.4227, 0.8009], ["O", 0.2622, 0.1178, 0.7866], ["O", 0.5005, 0.7366, 0.8035], ["O", 0.9077, 0.4007, 0.7891], ["Hf", 0.853, 0.5151, 0.6803], ["O", 0.303, 0.8433, 0.8084], ["O", 0.677, 0.6531, 0.7532], ["O", 0.271, 0.5255, 0.8057], ["O", 0.412, 0.4374, 0.9064], ["O", 0.7043, 0.558, 0.7026], ["O", 0.861, 0.13, 0.6549], ["Hf", 0.8082, 0.3022, 0.9366], ["O", 0.162, 0.2056, 0.7446], ["Hf", 0.1493, 0.4967, 0.6729], ["B", 0.0807, 0.3906, 0.9407], ["Hf", 0.6153, 0.0884, 0.7442], ["O", 0.2936, 0.6541, 0.6468], ["O", 0.1904, 0.8285, 0.6485], ["O", 0.4557, 0.5704, 0.7081], ["O", 0.681, 0.8649, 0.9603], ["O", 0.815, 0.8567, 0.8507], ["Hf", 0.5975, 0.4457, 0.844], ["O", 0.4704, 0.2397, 0.7109], ["O", 0.0347, 0.7552, 0.8021], ["O", 0.7844, 0.8278, 0.7019], ["Hf", 0.1202, 0.9104, 0.679], ["Hf", 0.2801, 0.9896, 0.9375], ["O", 0.5208, 0.118, 0.8204], ["O", 0.019, 0.7624, 0.8684], ["O", 0.7714, 0.4137, 0.8471], ["O", 0.9073, 0.2984, 0.8469], ["Hf", 0.1863, 0.8296, 0.7708], ["O", 0.1279, 0.0316, 0.8453], ["O", 0.6832, 0.3381, 0.6542], ["O", 0.8239, 0.8584, 0.9072], ["Hf", 0.1457, 0.7532, 0.8406], ["Hf", 0.6339, 0.4372, 0.7397], ["B", 0.7436, 0.7184, 0.8455], ["Hf", 0.0654, 0.3935, 0.8104], ["O", 0.9803, 0.2565, 0.9283], ["O", 0.1749, 0.0964, 0.6976], ["O", 0.6884, 0.3349, 0.9603], ["O", 0.5177, 0.5333, 0.9598], ["O", 0.1403, 0.3362, 0.6474], ["O", 0.3875, 0.0149, 0.7556], ["O", 0.0326, 0.195, 0.7979], ["Hf", 0.8677, 0.5472, 0.8041], ["O", 0.8004, 0.6357, 0.6503], ["O", 0.6272, 0.9863, 0.7819], ["O", 0.38, 0.6936, 0.9599], ["O", 0.0468, 0.5574, 0.8307], ["O", 0.77, 0.3872, 0.7159], ["O", 0.5054, 0.9944, 0.6492], ["Hf", 0.2866, 0.1205, 0.7361], ["O", 0.7717, 0.6301, 0.9619], ["O", 0.6131, 0.2601, 0.7603], ["O", 0.78, 0.1375, 0.9609], ["O", 0.0386, 0.0023, 0.651], ["B", 0.5312, 0.43, 0.9035], ["O", 0.8466, 0.5661, 0.758], ["Hf", 0.5207, 0.1764, 0.6753], ["O", 0.0948, 0.9079, 0.7429], ["B", 0.8307, 0.3493, 0.8612], ["O", 0.6174, 0.9034, 0.7308], ["O", 0.8285, 0.2096, 0.7476], ["O", 0.6162, 0.6384, 0.8607], ["B", 0.6498, 0.5609, 0.948], ["O", 0.3688, 0.1538, 0.6495], ["O", 0.9686, 0.103, 0.8886], ["Hf", 0.0618, 0.1726, 0.6769], ["Hf", 0.4753, 0.2218, 0.7934], ["O", 0.8499, 0.9228, 0.7597], ["O", 0.0988, 0.3896, 0.7574], ["O", 0.9909, 0.0257, 0.9617], ["Hf", 0.3599, 0.8346, 0.6716], ["O", 0.1758, 0.363, 0.7002], ["O", 0.4065, 0.3132, 0.8263], ["O", 0.7762, 0.6415, 0.8283], ["O", 0.188, 0.3934, 0.9598], ["B", 0.3849, 0.6208, 0.7914], ["Hf", 0.6615, 0.8391, 0.8809], ["Hf", 0.6452, 0.6573, 0.673], ["O", 0.1577, 0.8353, 0.9612], ["B", 0.3662, 0.7935, 0.8922], ["O", 0.472, 0.0035, 0.9622], ["Hf", 0.0278, 0.2966, 0.8816], ["Hf", 0.3507, 0.5341, 0.9322], ["O", 0.3727, 0.8887, 0.912], ["Hf", 0.8706, 0.769, 0.7335], ["O", 0.3301, 0.1569, 0.9601], ["O", 0.7096, 0.8436, 0.6494], ["O", 0.0155, 0.4979, 0.7017], ["O", 0.4971, 0.5232, 0.6483], ["O", 0.4043, 0.6126, 0.7618]]}, "definitions": "The barrier for holes is the channel's valence edge less the insulator's, and that for electrons is the insulator's conduction edge less the channel's. By our own rule, the glass's valence edge passes over one filled level for every 20 anions, which in oxides usually puts it 0.2 to 0.7 eV under the highest, and with nitrogen can put it further. Its conduction edge passes over up to as many empty levels that are spread over fewer than ten atoms.", "run_times": ["r²SCAN and HSE06 on the channel's crystal (4 atoms): 11 s on 16 vCPUs (Intel Xeon).", "melt, quench and vibrations of the glass with PET-MAD, 6 runs (116 atoms): 1,076 to 4,463 s each on 4 vCPUs (AMD EPYC, Intel Xeon).", "r²SCAN relaxation of the glass in the DFT code, 6 runs (116 atoms): 196 to 1,174 s each on 16 vCPUs (AMD EPYC, Intel Xeon).", "levels of the glass in the DFT code, once with HSE06 and twice with dielectric-dependent PBE0, 6 runs (116 atoms): 834 to 1,668 s each on 16 vCPUs (Intel Xeon).", "melt and quench of the insulator on the channel with PET-MAD, 10 runs (293 atoms): 822 to 1,838 s each on 16 vCPUs (AMD EPYC, Intel Xeon).", "r²SCAN relaxation of the stack in the DFT code, 10 runs (383 atoms): 527 to 938 s each on 16 vCPUs (AMD EPYC, Intel Xeon)."]}